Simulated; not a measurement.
{"formula": "C5H6AgN3O3", "space_group": "P1", "property": "electric field gradients and quadrupole couplings", "method": {"name": "r²SCAN+rVV10", "program": "dft", "known_error": "In our tests on 74 crystals, 83 quadrupole couplings of various elements lay typically 10% from the measured ones, and within 25% four times in five, though small ones can be far off."}, "notes": ["The gradients are for atoms at rest. Vzz is the tensor's principal value of largest size. A coupling is the size of eQVzz/h, for the isotope's tabulated quadrupole moment Q (Stone, IAEA, INDC(NDS)-0833, 2021). A site's number counts its element's sites in the structure's order.", "Our tests had no ²H, and no ¹⁴N in a molecule. Where water or a CH₃, NH₃ or NH₄ group turns, a measured coupling is an average, and can be far smaller.", "The remaining notes are on the crystal's structure and ground state.", "r²SCAN+rVV10 puts Cu's and Ag's filled d levels too high, so such a compound's gap is typically 0.6 to 1.1 eV too narrow, and can close."], "caution": "Some of these results are doubtful; see the notes after them.", "values": {"sites": {"Ag1": {"Vzz_1e21_V_per_m2": -7.84, "asymmetry": 0.86}, "Ag2": {"Vzz_1e21_V_per_m2": -19.2, "asymmetry": 0.49}, "Ag3": {"Vzz_1e21_V_per_m2": -6.23, "asymmetry": 0.76}, "Ag4": {"Vzz_1e21_V_per_m2": -18.7, "asymmetry": 0.63}, "C1": {"Vzz_1e21_V_per_m2": -2.54, "asymmetry": 0.93}, "C2": {"Vzz_1e21_V_per_m2": -2.79, "asymmetry": 0.74}, "C3": {"Vzz_1e21_V_per_m2": -1.92, "asymmetry": 0.88}, "C4": {"Vzz_1e21_V_per_m2": 2.83, "asymmetry": 0.21}, "C5": {"Vzz_1e21_V_per_m2": -2.39, "asymmetry": 0.87}, "C6": {"Vzz_1e21_V_per_m2": 3.21, "asymmetry": 0.01}, "C7": {"Vzz_1e21_V_per_m2": -2.84, "asymmetry": 0.68}, "C8": {"Vzz_1e21_V_per_m2": 3.01, "asymmetry": 0.19}, "C9": {"Vzz_1e21_V_per_m2": -2.06, "asymmetry": 0.87}, "C10": {"Vzz_1e21_V_per_m2": 3.22, "asymmetry": 0.03}, "C11": {"Vzz_1e21_V_per_m2": -2.44, "asymmetry": 0.93}, "C12": {"Vzz_1e21_V_per_m2": 2.02, "asymmetry": 0.98}, "C13": {"Vzz_1e21_V_per_m2": -2.53, "asymmetry": 0.93}, "C14": {"Vzz_1e21_V_per_m2": -2.83, "asymmetry": 0.63}, "C15": {"Vzz_1e21_V_per_m2": 3.25, "asymmetry": 0.07}, "C16": {"Vzz_1e21_V_per_m2": 2.77, "asymmetry": 0.23}, "C17": {"Vzz_1e21_V_per_m2": -2.89, "asymmetry": 0.59}, "C18": {"Vzz_1e21_V_per_m2": 2.92, "asymmetry": 0.21}, "C19": {"Vzz_1e21_V_per_m2": -2.09, "asymmetry": 0.98}, "C20": {"Vzz_1e21_V_per_m2": 3.32, "asymmetry": 0.09}, "O1": {"Vzz_1e21_V_per_m2": 21.5, "asymmetry": 0.67, "isotope": "17O", "quadrupole_coupling_size_MHz": 13.3, "highest_NQR_line_MHz": 3.72}, "O2": {"Vzz_1e21_V_per_m2": 21.0, "asymmetry": 0.96, "isotope": "17O", "quadrupole_coupling_size_MHz": 13.0, "highest_NQR_line_MHz": 3.47}, "O3": {"Vzz_1e21_V_per_m2": 21.6, "asymmetry": 0.63, "isotope": "17O", "quadrupole_coupling_size_MHz": 13.3, "highest_NQR_line_MHz": 3.75}, "O4": {"Vzz_1e21_V_per_m2": 21.3, "asymmetry": 0.73, "isotope": "17O", "quadrupole_coupling_size_MHz": 13.2, "highest_NQR_line_MHz": 3.64}, "O5": {"Vzz_1e21_V_per_m2": 21.4, "asymmetry": 0.84, "isotope": "17O", "quadrupole_coupling_size_MHz": 13.2, "highest_NQR_line_MHz": 3.59}, "O6": {"Vzz_1e21_V_per_m2": 21.8, "asymmetry": 0.81, "isotope": "17O", "quadrupole_coupling_size_MHz": 13.5, "highest_NQR_line_MHz": 3.68}, "O7": {"Vzz_1e21_V_per_m2": 21.4, "asymmetry": 0.75, "isotope": "17O", "quadrupole_coupling_size_MHz": 13.2, "highest_NQR_line_MHz": 3.65}, "O8": {"Vzz_1e21_V_per_m2": 21.9, "asymmetry": 0.78, "isotope": "17O", "quadrupole_coupling_size_MHz": 13.6, "highest_NQR_line_MHz": 3.71}, "O9": {"Vzz_1e21_V_per_m2": 20.9, "asymmetry": 0.88, "isotope": "17O", "quadrupole_coupling_size_MHz": 12.9, "highest_NQR_line_MHz": 3.49}, "O10": {"Vzz_1e21_V_per_m2": 21.4, "asymmetry": 0.9, "isotope": "17O", "quadrupole_coupling_size_MHz": 13.3, "highest_NQR_line_MHz": 3.57}, "O11": {"Vzz_1e21_V_per_m2": 21.5, "asymmetry": 0.76, "isotope": "17O", "quadrupole_coupling_size_MHz": 13.3, "highest_NQR_line_MHz": 3.67}, "O12": {"Vzz_1e21_V_per_m2": 21.4, "asymmetry": 0.69, "isotope": "17O", "quadrupole_coupling_size_MHz": 13.2, "highest_NQR_line_MHz": 3.69}, "N1": {"Vzz_1e21_V_per_m2": -6.84, "asymmetry": 0.43, "Vzz_axis": "at 73° to the line to its nearest atom, an H", "isotope": "14N", "quadrupole_coupling_size_MHz": 3.38, "highest_NQR_line_MHz": 2.9}, "N2": {"Vzz_1e21_V_per_m2": -6.62, "asymmetry": 0.25, "Vzz_axis": "at 58° to its shortest bond (to C)", "isotope": "14N", "quadrupole_coupling_size_MHz": 3.27, "highest_NQR_line_MHz": 2.66}, "N3": {"Vzz_1e21_V_per_m2": -0.54, "asymmetry": 0.71, "Vzz_axis": "at 87° to its shortest bond (to O)", "isotope": "14N", "quadrupole_coupling_size_MHz": 0.267, "highest_NQR_line_MHz": 0.248}, "N4": {"Vzz_1e21_V_per_m2": -6.83, "asymmetry": 0.44, "Vzz_axis": "at 70° to the line to its nearest atom, an H", "isotope": "14N", "quadrupole_coupling_size_MHz": 3.38, "highest_NQR_line_MHz": 2.91}, "N5": {"Vzz_1e21_V_per_m2": -0.27, "asymmetry": 0.28, "Vzz_axis": "at 88° to its shortest bond (to O)", "isotope": "14N", "quadrupole_coupling_size_MHz": 0.134, "highest_NQR_line_MHz": 0.109}, "N6": {"Vzz_1e21_V_per_m2": -6.68, "asymmetry": 0.26, "Vzz_axis": "at 58° to its shortest bond (to C)", "isotope": "14N", "quadrupole_coupling_size_MHz": 3.3, "highest_NQR_line_MHz": 2.69}, "N7": {"Vzz_1e21_V_per_m2": -6.88, "asymmetry": 0.27, "Vzz_axis": "at 58° to its shortest bond (to C)", "isotope": "14N", "quadrupole_coupling_size_MHz": 3.4, "highest_NQR_line_MHz": 2.78}, "N8": {"Vzz_1e21_V_per_m2": 0.25, "asymmetry": 0.81, "Vzz_axis": "at 90° to its shortest bond (to O)", "isotope": "14N", "quadrupole_coupling_size_MHz": 0.122, "highest_NQR_line_MHz": 0.116}, "N9": {"Vzz_1e21_V_per_m2": -6.6, "asymmetry": 0.46, "Vzz_axis": "at 72° to the line to its nearest atom, an H", "isotope": "14N", "quadrupole_coupling_size_MHz": 3.26, "highest_NQR_line_MHz": 2.82}, "N10": {"Vzz_1e21_V_per_m2": -6.97, "asymmetry": 0.4, "Vzz_axis": "at 71° to the line to its nearest atom, an H", "isotope": "14N", "quadrupole_coupling_size_MHz": 3.44, "highest_NQR_line_MHz": 2.93}, "N11": {"Vzz_1e21_V_per_m2": 0.33, "asymmetry": 0.92, "Vzz_axis": "at 89° to its shortest bond (to O)", "isotope": "14N", "quadrupole_coupling_size_MHz": 0.164, "highest_NQR_line_MHz": 0.161}, "N12": {"Vzz_1e21_V_per_m2": -6.84, "asymmetry": 0.27, "Vzz_axis": "at 58° to its shortest bond (to C)", "isotope": "14N", "quadrupole_coupling_size_MHz": 3.38, "highest_NQR_line_MHz": 2.77}, "H1": {"Vzz_1e21_V_per_m2": 3.55, "asymmetry": 0.13, "isotope": "2H", "quadrupole_coupling_size_MHz": 0.245, "highest_NQR_line_MHz": 0.192}, "H2": {"Vzz_1e21_V_per_m2": 2.85, "asymmetry": 0.08, "isotope": "2H", "quadrupole_coupling_size_MHz": 0.197, "highest_NQR_line_MHz": 0.151}, "H3": {"Vzz_1e21_V_per_m2": 3.15, "asymmetry": 0.15, "isotope": "2H", "quadrupole_coupling_size_MHz": 0.218, "highest_NQR_line_MHz": 0.172}, "H4": {"Vzz_1e21_V_per_m2": 2.75, "asymmetry": 0.11, "isotope": "2H", "quadrupole_coupling_size_MHz": 0.19, "highest_NQR_line_MHz": 0.148}, "H5": {"Vzz_1e21_V_per_m2": 2.84, "asymmetry": 0.05, "isotope": "2H", "quadrupole_coupling_size_MHz": 0.197, "highest_NQR_line_MHz": 0.15}, "H6": {"Vzz_1e21_V_per_m2": 2.85, "asymmetry": 0.08, "isotope": "2H", "quadrupole_coupling_size_MHz": 0.197, "highest_NQR_line_MHz": 0.152}, "H7": {"Vzz_1e21_V_per_m2": 2.85, "asymmetry": 0.05, "isotope": "2H", "quadrupole_coupling_size_MHz": 0.197, "highest_NQR_line_MHz": 0.15}, "H8": {"Vzz_1e21_V_per_m2": 3.23, "asymmetry": 0.14, "isotope": "2H", "quadrupole_coupling_size_MHz": 0.223, "highest_NQR_line_MHz": 0.175}, "H9": {"Vzz_1e21_V_per_m2": 2.82, "asymmetry": 0.06, "isotope": "2H", "quadrupole_coupling_size_MHz": 0.195, "highest_NQR_line_MHz": 0.149}, "H10": {"Vzz_1e21_V_per_m2": 3.24, "asymmetry": 0.13, "isotope": "2H", "quadrupole_coupling_size_MHz": 0.224, "highest_NQR_line_MHz": 0.175}, "H11": {"Vzz_1e21_V_per_m2": 2.69, "asymmetry": 0.1, "isotope": "2H", "quadrupole_coupling_size_MHz": 0.186, "highest_NQR_line_MHz": 0.144}, "H12": {"Vzz_1e21_V_per_m2": 2.84, "asymmetry": 0.05, "isotope": "2H", "quadrupole_coupling_size_MHz": 0.196, "highest_NQR_line_MHz": 0.149}, "H13": {"Vzz_1e21_V_per_m2": 2.81, "asymmetry": 0.08, "isotope": "2H", "quadrupole_coupling_size_MHz": 0.194, "highest_NQR_line_MHz": 0.15}, "H14": {"Vzz_1e21_V_per_m2": 2.76, "asymmetry": 0.1, "isotope": "2H", "quadrupole_coupling_size_MHz": 0.191, "highest_NQR_line_MHz": 0.148}, "H15": {"Vzz_1e21_V_per_m2": 2.85, "asymmetry": 0.08, "isotope": "2H", "quadrupole_coupling_size_MHz": 0.197, "highest_NQR_line_MHz": 0.151}, "H16": {"Vzz_1e21_V_per_m2": 3.35, "asymmetry": 0.13, "isotope": "2H", "quadrupole_coupling_size_MHz": 0.232, "highest_NQR_line_MHz": 0.181}, "H17": {"Vzz_1e21_V_per_m2": 3.26, "asymmetry": 0.13, "isotope": "2H", "quadrupole_coupling_size_MHz": 0.225, "highest_NQR_line_MHz": 0.177}, "H18": {"Vzz_1e21_V_per_m2": 2.82, "asymmetry": 0.06, "isotope": "2H", "quadrupole_coupling_size_MHz": 0.195, "highest_NQR_line_MHz": 0.149}, "H19": {"Vzz_1e21_V_per_m2": 2.87, "asymmetry": 0.06, "isotope": "2H", "quadrupole_coupling_size_MHz": 0.198, "highest_NQR_line_MHz": 0.152}, "H20": {"Vzz_1e21_V_per_m2": 3.14, "asymmetry": 0.13, "isotope": "2H", "quadrupole_coupling_size_MHz": 0.217, "highest_NQR_line_MHz": 0.17}, "H21": {"Vzz_1e21_V_per_m2": 3.34, "asymmetry": 0.14, "isotope": "2H", "quadrupole_coupling_size_MHz": 0.231, "highest_NQR_line_MHz": 0.181}, "H22": {"Vzz_1e21_V_per_m2": 2.87, "asymmetry": 0.06, "isotope": "2H", "quadrupole_coupling_size_MHz": 0.198, "highest_NQR_line_MHz": 0.151}, "H23": {"Vzz_1e21_V_per_m2": 2.74, "asymmetry": 0.1, "isotope": "2H", "quadrupole_coupling_size_MHz": 0.189, "highest_NQR_line_MHz": 0.147}, "H24": {"Vzz_1e21_V_per_m2": 2.8, "asymmetry": 0.05, "isotope": "2H", "quadrupole_coupling_size_MHz": 0.194, "highest_NQR_line_MHz": 0.148}}}, "structure": {"cell": {"a": 7.234, "b": 10.241, "c": 10.851, "alpha": 69.73, "beta": 72.23, "gamma": 90.59}, "sites": [["Ag", "1a", -0.0131, 0.0073, 0.0143], ["Ag", "1a", 0.0942, 0.4891, 0.9507], ["Ag", "1a", 0.3888, 0.514, 0.4822], ["Ag", "1a", 0.5578, 0.4804, 0.9228], ["C", "1a", 0.0045, 0.7045, 0.693], ["C", "1a", 0.1315, 0.3622, 0.3688], ["C", "1a", 0.1318, 0.4333, 0.2335], ["C", "1a", 0.1657, 0.2218, 0.4053], ["C", "1a", 0.1821, 0.2355, 0.1773], ["C", "1a", 0.1908, 0.1586, 0.3084], ["C", "1a", 0.3739, 0.8973, 0.8454], ["C", "1a", 0.3922, 0.9536, 0.7044], ["C", "1a", 0.409, 0.7589, 0.8994], ["C", "1a", 0.4467, 0.8709, 0.6251], ["C", "1a", 0.4847, 0.735, 0.6859], ["C", "1a", 0.6481, 0.4255, 0.1921], ["C", "1a", 0.6559, 0.2227, 0.1439], ["C", "1a", 0.6734, 0.3565, 0.3204], ["C", "1a", 0.68, 0.1463, 0.2701], ["C", "1a", 0.688, 0.2132, 0.3599], ["C", "1a", 0.8547, 0.8838, 0.8252], ["C", "1a", 0.886, 0.924, 0.6832], ["C", "1a", 0.9048, 0.7541, 0.8935], ["C", "1a", 0.9604, 0.8327, 0.6171], ["O", "1a", 0.0492, 0.2619, 0.9075], ["O", "1a", 0.1871, 0.2291, 0.7138], ["O", "1a", 0.2449, 0.4309, 0.7299], ["O", "1a", 0.4505, 0.7675, 0.3777], ["O", "1a", 0.3995, 0.6954, 0.223], ["O", "1a", 0.4835, 0.9174, 0.1711], ["O", "1a", 0.5249, 0.2556, 0.8671], ["O", "1a", 0.7059, 0.2262, 0.6801], ["O", "1a", 0.7375, 0.427, 0.7031], ["O", "1a", 0.9183, 0.6917, 0.4063], ["O", "1a", 0.88, 0.7215, 0.2079], ["O", "1a", 0.9723, 0.9012, 0.2488], ["N", "1a", 0.0993, 0.4308, 0.4628], ["N", "1a", 0.1546, 0.371, 0.1408], ["N", "1a", 0.1609, 0.3058, 0.7825], ["N", "1a", 0.3209, 0.9749, 0.9317], ["N", "1a", 0.4442, 0.7932, 0.2571], ["N", "1a", 0.4651, 0.6803, 0.8212], ["N", "1a", 0.6397, 0.3603, 0.1059], ["N", "1a", 0.6561, 0.3038, 0.7498], ["N", "1a", 0.6797, 0.4326, 0.4048], ["N", "1a", 0.7803, 0.9704, 0.8998], ["N", "1a", 0.9236, 0.7709, 0.2882], ["N", "1a", 0.9785, 0.6667, 0.8292], ["H", "1a", 0.0221, 0.3664, 0.5613], ["H", "1a", 0.0626, 0.6302, 0.6451], ["H", "1a", 0.034, 0.5194, 0.4355], ["H", "1a", 0.1084, 0.5428, 0.2004], ["H", "1a", 0.1714, 0.1649, 0.5087], ["H", "1a", 0.1989, 0.1895, 0.099], ["H", "1a", 0.2181, 0.0502, 0.3322], ["H", "1a", 0.3534, 0.933, 0.0215], ["H", "1a", 0.3649, 0.0608, 0.6596], ["H", "1a", 0.383, 0.0773, 0.8834], ["H", "1a", 0.3961, 0.7116, 1.0085], ["H", "1a", 0.4602, 0.9097, 0.516], ["H", "1a", 0.5331, 0.6686, 0.6262], ["H", "1a", 0.63, 0.536, 0.1604], ["H", "1a", 0.6454, 0.1736, 0.0722], ["H", "1a", 0.7221, 0.3776, 0.4873], ["H", "1a", 0.6665, 0.9217, 0.9897], ["H", "1a", 0.6923, 0.0354, 0.2961], ["H", "1a", 0.7072, 0.1564, 0.4592], ["H", "1a", 0.7619, 0.5289, 0.3496], ["H", "1a", 0.7408, 0.0587, 0.8396], ["H", "1a", 0.8481, 0.0243, 0.6273], ["H", "1a", 0.8876, 0.7217, 1.0031], ["H", "1a", 0.9805, 0.8575, 0.508]], "relaxed_in": "r²SCAN+rVV10", "starting_structure": "a measured one from the Crystallography Open Database"}, "ground_state": {"method": "r²SCAN+rVV10", "program": "dft", "energy_above_hull_meV_per_atom": 424, "magnetic_order": "none"}, "notes_on_the_results": {"notes": ["By Löwdin's projections, N10's p orbital along the axis of Vzz holds 1.69 electrons, and the two across it 1.28 each on average; N12's p orbital along the axis of Vzz holds 1.56 electrons, and the two across it 1.19 each on average; N7's p orbital along the axis of Vzz holds 1.57 electrons, and the two across it 1.19 each on average. These counts move charge from anions to cations, so they compare only between sites with like neighbours, and to about 0.03 electron. In our tests such counts followed large changes of a gradient, but not always those of about 10%.", "Where the asymmetry is near 1, Vzz's sign and axis say little.", "The remaining notes are on the crystal's structure and ground state.", "Its volume ends 6% smaller than in the measured structure from which it began. The calculation leaves out thermal and zero-point expansion."]}, "run_times": {"this_property": ["r²SCAN+rVV10 single point with electric field gradients (72 atoms, 60 k-points): 61 s on 16 vCPUs (AMD EPYC).", "r²SCAN+rVV10 single point (72 atoms, 60 k-points): 1.8 min on 16 vCPUs (AMD EPYC).", "Together these used 45 vCPU-minutes."]}}